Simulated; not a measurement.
{"formula": "C2H4K2N8O2", "space_group": "P2_1/c", "property": "orbital make-up of the electronic states", "method": {"name": "r²SCAN+rVV10, with Löwdin's projections of the states", "program": "our DFT code", "known_error": "In our tests on 61 crystals, our DFT code and VASP agreed within 0.05 eV on a centre and 1 point on a share nine times in ten, but another choice of orbitals often changes a share by 10 to 60% of itself, and typically moves a centre by 0.1 eV, or by 0.3 for an early metal's d and 0.7 for a metal's p."}, "notes": ["Our DFT code projects the states on free atoms' orbitals, made orthogonal by Löwdin's method, and our own script averages over energy, so counts and shares are approximate.", "A shell's centre is the mean energy of the middle 80% of its filled states, over all its element's atoms, and its marks are the means around their 10% and 90% points. Its count includes its share of the bonds, so a formally empty shell has one too.", "Energies are from the valence-band top, and states are counted down to −12 eV, or −17 for K 3p. A shell may have gaps between its marks, so its centre is a mean and needn't be a level. Weight in a distant band can pull a mark far out, and the centre too.", "The shares of the highest filled and the lowest empty state are means over any states that are degenerate with them. Those within 0.3 eV can differ, since a flatter band nearby can outweigh that state.", "The rest of the states lies in shells that aren't named, such as most elements' outer s, or in no orbital, as between the atoms. Most metals' empty p shells aren't projected on, so their neighbours' counts and shares take in part of that weight.", "The remaining notes are on the crystal's structure and ground state.", "The gap in r²SCAN+rVV10 is typically 20 to 30% too narrow, by our tests."], "caution": "Some of these results are doubtful; see the notes after them.", "structure": {"cell": {"a": 3.773, "b": 11.276, "c": 9.631, "beta": 92.49}, "sites": [["K", "4e", 0.2409, 0.0961, 0.1674], ["C", "4e", 0.0831, 0.5574, 0.9948], ["O", "4e", 0.2755, 0.0802, 0.8749], ["N", "4e", 0.1129, 0.6171, 0.8758], ["N", "4e", 0.2267, 0.6176, 0.1031], ["N", "4e", 0.2798, 0.7175, 0.9124], ["N", "4e", 0.3458, 0.7174, 0.0474], ["H", "4e", 0.1391, 0.0989, 0.7881], ["H", "4e", 0.4229, 0.1515, 0.8904]], "relaxed_in": "r²SCAN+rVV10", "starting_structure": "a calculated one from the Materials Cloud three-dimensional crystals database, as copied in the data set Massive Atomic Diversity"}, "values": {"filled_shells": {"K 3p": {"electrons_per_atom": 6.0, "centre_eV": -11.31, "lower_mark_eV": -11.5, "upper_mark_eV": -11.1}, "C 2p": {"electrons_per_atom": 2.5, "centre_eV": -5.83, "lower_mark_eV": -11.0, "upper_mark_eV": -0.8}, "O 2p": {"electrons_per_atom": 5.1, "centre_eV": -3.17, "lower_mark_eV": -6.9, "upper_mark_eV": -1.0}, "N 2p": {"electrons_per_atom": 3.4, "centre_eV": -3.58, "lower_mark_eV": -9.7, "upper_mark_eV": -0.9}, "H 1s": {"electrons_per_atom": 0.4, "centre_eV": -6.37, "lower_mark_eV": -7.5, "upper_mark_eV": -3.7}}, "shares_within_0.3_eV_of_the_valence_band_top_percent": {"N 2p": 72, "C 2p": 24, "O 2p": 3, "the rest": 1}, "shares_within_0.3_eV_of_the_conduction_band_bottom_percent": {"N 2p": 64, "C 2p": 30, "the rest": 5}, "shares_of_the_highest_filled_state_percent": {"N 2p": 71, "C 2p": 23, "O 2p": 5, "the rest": 1}, "shares_of_the_lowest_empty_state_percent": {"N 2p": 62, "C 2p": 32, "the rest": 6}}, "ground_state": {"method": "r²SCAN+rVV10", "program": "our DFT code", "energy_above_hull_meV_per_atom": 174, "magnetic_order": "none"}, "notes_on_the_results": {"notes": ["What a shell has below the lowest energy that is counted, as in the 2s bands of N, O and F, is left out, so its count can be short. That limit may run through a band here, so the marks and centres of C 2p may depend on it.", "The highest energy at which K 3p holds most of the states is −11.11 eV, and the next band begins 0.40 eV above that."]}, "run_times": {"this_property": ["Our DFT code, r²SCAN+rVV10 single point with density of states (36 atoms, 63 k-points, 450-point k-mesh for the density of states): 49 s on 16 vCPUs (AMD EPYC)."]}}